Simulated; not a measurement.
{"formula": "NbGe", "space_group": "Cmcm", "property": "orbital make-up of the electronic states", "method": {"name": "r²SCAN, with Löwdin's projections of the states", "program": "our DFT code", "known_error": "In our tests on 61 crystals, our DFT code and VASP agreed within 0.05 eV on a centre and 1 point on a share nine times in ten, but another choice of orbitals often changes a share by 10 to 60% of itself, and typically moves a centre by 0.1 eV, or by 0.3 for an early metal's d and 0.7 for a metal's p."}, "notes": ["Our DFT code projects the states on free atoms' orbitals, made orthogonal by Löwdin's method, and our own script averages over energy, so counts and shares are approximate.", "A shell's centre is the mean energy of the middle 80% of its filled states, over all its element's atoms, and its marks are the means around their 10% and 90% points. Its count includes its share of the bonds, so a formally empty shell has one too.", "Energies are from the Fermi level, and states are counted down to −17 eV. A shell may have gaps between its marks, so its centre is a mean and needn't be a level. Weight in a distant band can pull a mark far out, and the centre too.", "Densities of states are of both spins, and are converged to about 5%, except beside narrow peaks and in dips. Those at the Fermi level are averaged over about 0.1 eV, so beside a steep edge they take in its tail.", "The rest of the states lies in shells that aren't named, such as most elements' outer s, or in no orbital, as between the atoms. Most metals' empty p shells aren't projected on, so their neighbours' counts and shares take in part of that weight."], "caution": "The crystal's structure or ground state is in some doubt; see the notes after the results.", "structure": {"cell": {"a": 3.419, "b": 9.53, "c": 12.744}, "sites": [["Nb", "4c", 0, 0.1221, 0.25], ["Nb", "8f", 0, 0.4351, 0.1101], ["Ge", "4c", 0, 0.8324, 0.25], ["Ge", "8f", 0, 0.1501, 0.0445]], "relaxed_in": "r²SCAN", "starting_structure": "a calculated one from the Alexandria database"}, "values": {"filled_shells": {"Nb 4d": {"electrons_per_atom": 4.3, "centre_eV": -1.82, "lower_mark_eV": -5.8, "upper_mark_eV": -0.4}, "Ge 4s": {"electrons_per_atom": 1.3, "centre_eV": -8.37, "lower_mark_eV": -10.3, "upper_mark_eV": -4.2}, "Ge 4p": {"electrons_per_atom": 2.7, "centre_eV": -2.61, "lower_mark_eV": -5.9, "upper_mark_eV": -0.7}}, "states_at_the_fermi_level_per_eV_per_atom": 0.41, "mean_states_per_eV_per_atom_in_ranges_from_the_fermi_level": {"−1.5 to 0 eV": 1.01, "−0.3 to 0 eV": 0.63, "0 to 0.3 eV": 0.31, "0 to 1.5 eV": 0.36}, "shares_at_the_fermi_level_percent": {"Nb 4d": 82, "Ge 4p": 15, "Ge 4s": 1, "the rest": 2}, "states_at_the_fermi_level_per_eV_per_atom_of_its_element": {"Nb 4d": 0.67, "Ge 4s": 0.01, "Ge 4p": 0.12}}, "ground_state": {"method": "r²SCAN", "program": "our DFT code", "energy_above_hull_meV_per_atom": 74, "magnetic_order": "none"}, "notes_on_the_results": {"notes": ["Within 1.5 eV of the Fermi level the density of states, per eV and atom and averaged over about 0.1 eV, is highest (1.39) at −0.55 eV. It stays above half of that from −2.23 to −0.18 eV, which reaches beyond those 1.5 eV. Within 1.5 eV of the Fermi level it is lowest (0.22) at +0.35 eV.", "The remaining notes are on the crystal's structure and ground state.", "Another structure of this formula, one from Alexandria in space group P2_13, lies 5 meV per atom below the crystal."]}, "run_times": {"this_property": ["Our DFT code, r²SCAN single point with density of states (12 atoms, 363 k-points, 2,400-point k-mesh for the density of states): 49 s on 16 vCPUs (AMD EPYC)."]}}